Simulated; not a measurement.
{"formula": "TiV2O6", "space_group": "Cm", "property": "phonon spectrum", "method": {"name": "harmonic phonons by finite displacements in r²SCAN+U", "program": "The DFT code for the forces and phonopy 4.13 for the interpolation, with our own scripts for the force constants and sums", "known_error": "In our tests of r²SCAN on magnetic insulators, mostly with a U, the highest optical frequency at Γ, without any longitudinal shift, was typically 1% from the measured one and at worst 35% (17 crystals), and the entropy, which lacks the spins' part, up to 22% too low (4)."}, "notes": ["The force constants are from frozen waves at 8 distinct wavevectors, on a superlattice that is at least 7 Å across.", "Its magnetic state has less symmetry than its space group, as has any distortion that comes with it, which can split modes, and where it makes two kinds of one named point, the softer is listed.", "The LO–TO splitting is from Born charges and ε∞ found by perturbation theory with PBEsol+U, on the crystal as relaxed in PBEsol+U, with a U of 2.4 eV on V, so the longitudinal modes and the highest frequency are less sure than the rest.", "The optical frequencies at Γ are without the shift of the longitudinal modes.", "The sums over the modes are given whether or not the crystal survives to each temperature, and leave out anharmonicity, thermal expansion and the spins' part.", "An instability between the calculated wavevectors could be missed, as could a weak one to a uniform strain.", "The Debye temperature is that of a Debye spectrum with the same mean frequency, and can lie far from the usual one, which rests on the sound waves.", "Wavevectors q are in the reciprocal axes of the conventional cell.", "The remaining notes are on the crystal's structure and ground state.", "r²SCAN+U can choose the wrong magnetic order, or give one to a crystal that really has none.", "A U can give moments to a compound with one d electron that really has none, as it does the metal SrVO₃, and VO₂, whose ions really pair."], "caution": "Some of these results are doubtful; see the notes after them.", "values": {"has_imaginary_modes": false, "highest_frequency_cm-1": 912, "optical_frequencies_at_gamma_cm-1": [147, 157, 230, 236, 242, 270, 289, 308, 316, 323, 349, 361, 390, 460, 473, 474, 493, 504, 524, 580, 641, 648, 757, 841], "highest_longitudinal_frequency_at_gamma_cm-1": 902, "frequencies_at_zone_boundary_cm-1": {"q = (1, 0, 1/2)": [88, 96, 147, 149, 210, 215, 247, 250, 263, 290, 300, 328, 332, 337, 372, 388, 443, 462, 495, 504, 510, 552, 619, 643, 734, 745, 874], "q = (1, 0, 0)": [89, 134, 149, 152, 167, 205, 227, 236, 264, 270, 298, 316, 325, 344, 388, 427, 458, 471, 478, 494, 523, 568, 620, 643, 666, 829, 848], "q = (0, 0, 1/2)": [98, 106, 138, 148, 201, 214, 225, 267, 279, 293, 307, 322, 350, 357, 379, 396, 449, 466, 501, 503, 504, 545, 615, 641, 711, 778, 912], "q = (1/2, 1/2, 0)": [114, 135, 178, 214, 218, 223, 250, 275, 278, 304, 316, 338, 353, 380, 399, 428, 448, 487, 496, 521, 550, 584, 633, 683, 747, 798, 839], "q = (1/2, 1/2, 1/2)": [128, 151, 190, 195, 206, 244, 256, 282, 290, 328, 335, 347, 356, 378, 395, 405, 436, 495, 501, 514, 535, 572, 651, 690, 739, 786, 858]}, "dispersion_cm-1": {"(ζ, 0, 0)": {"ζ = 0": [0, 0, 0, 147, 163, 231, 236, 242, 280, 308, 310, 316, 333, 351, 362, 443, 461, 473, 474, 493, 524, 550, 641, 644, 658, 800, 863], "ζ = 1/2*": [57, 91, 126, 148, 153, 212, 216, 258, 268, 297, 303, 317, 324, 351, 371, 434, 462, 472, 480, 494, 523, 555, 626, 643, 669, 812, 860], "ζ = 1": [89, 134, 149, 152, 167, 205, 227, 236, 264, 270, 298, 316, 325, 344, 388, 427, 458, 471, 478, 494, 523, 568, 620, 643, 666, 829, 848]}, "(0, ζ, 0)": {"ζ = 0": [0, 0, 0, 157, 167, 231, 236, 254, 270, 289, 311, 323, 349, 351, 361, 391, 460, 474, 493, 504, 524, 580, 640, 648, 757, 759, 841], "ζ = 1/2*": [131, 140, 177, 207, 214, 225, 240, 265, 298, 307, 316, 343, 356, 368, 398, 436, 442, 489, 495, 526, 546, 585, 635, 683, 740, 800, 838], "ζ = 1": [89, 134, 149, 152, 167, 205, 227, 236, 264, 270, 298, 316, 325, 344, 388, 427, 458, 471, 478, 494, 523, 568, 620, 643, 666, 829, 848]}, "(0, 0, ζ)": {"ζ = 0": [0, 0, 0, 147, 164, 236, 242, 268, 279, 300, 308, 316, 338, 361, 390, 397, 473, 474, 492, 493, 514, 560, 601, 642, 721, 760, 902], "ζ = 1/4*": [62, 67, 126, 145, 160, 222, 251, 255, 293, 295, 298, 320, 336, 365, 388, 395, 462, 469, 497, 499, 510, 550, 609, 642, 715, 771, 907], "ζ = 1/2": [98, 106, 138, 148, 201, 214, 225, 267, 279, 293, 307, 322, 350, 357, 379, 396, 449, 466, 501, 503, 504, 545, 615, 641, 711, 778, 912]}}, "density_of_states": {"bin_width_cm-1": 50, "percent_of_modes": [0, 2, 7, 6, 11, 11, 12, 9, 6, 8, 8, 4, 4, 3, 3, 3, 2, 3, 0]}, "mean_frequency_cm-1": 405, "mean_frequency_by_element_cm-1": {"Ti": 295, "V": 318, "O": 452}, "debye_temperature_of_the_mean_frequency_K": 777, "widest_gap_cm-1": 8, "branch_groups": [{"branches": 26, "range_cm-1": [0, 829], "kinetic_energy_percent": {"O": 66, "V": 22, "Ti": 11}}, {"branches": 1, "range_cm-1": [837, 912], "kinetic_energy_percent": {"O": 79, "V": 19}}], "zero_point_energy_meV_per_atom": 75.3, "vibrational_free_energy_meV_per_atom": {"50 K": 75, "100 K": 74, "200 K": 68, "298 K": 55, "600 K": -19, "1000 K": -171}, "vibrational_entropy_J_per_K_mol_atoms": {"50 K": 0.5, "100 K": 2.8, "200 K": 9.5, "298 K": 15.8, "600 K": 30.3, "1000 K": 42.3}, "isochoric_heat_capacity_J_per_K_mol_atoms": {"50 K": 1.5, "100 K": 5.8, "200 K": 13.6, "298 K": 18.0, "600 K": 22.7, "1000 K": 24.1}, "isochoric_specific_heat_at_298_K_J_per_g_K": 0.661, "mean_on_site_force_constant_N_per_m": {"Ti": 325, "V": 404, "O": 229}, "rms_displacement_along_one_axis_at_298_K_Å": null, "rms_displacement_along_one_axis_at_0_K_Å": null, "rms_displacement_by_axis_at_298_K_Å": null}, "structure": {"cell": {"a": 9.202, "b": 3.829, "c": 5.902, "beta": 108.9}, "sites": [["Ti", "2a", 0, 0, 0], ["V", "2a", 0.077, 0, 0.5767], ["V", "2a", 0.726, 0, 0.3418], ["O", "2a", 0.176, 0, 0.8713], ["O", "2a", 0.1883, 0, 0.3442], ["O", "2a", 0.5487, 0, 0.0601], ["O", "2a", 0.59, 0, 0.5251], ["O", "2a", 0.8877, 0, 0.2372], ["O", "2a", 0.8936, 0, 0.6829]], "relaxed_in": "r²SCAN+U (U = 1.4 eV on Ti and 1 eV on V)", "starting_structure": "a calculated one from the Alexandria database"}, "ground_state": {"method": "r²SCAN+U", "program": "dft", "energy_above_hull_meV_per_atom": 91, "magnetic_order": "antiferromagnetic", "kind_of_order_is_decided_in_this_method": false}, "notes_on_the_results": {"notes": ["No mode is imaginary at the wavevectors that were calculated. Between them the interpolation dips to 32i cm⁻¹ in a few modes, which is probably its own error. Calculated directly at q = (1/8, 1/8, 0), where it gave 21i, the lowest mode is 45 cm⁻¹.", "The zone's boundary is listed only where a wave doubles the cell. The softest mode there has 40% of its kinetic energy on V, 35% on Ti and 25% on O.", "The displacements are unsettled and may be far off, and the sums at 50 to 200 K are less sure than the rest, since they rest on the longest waves, which the interpolation makes too soft.", "The forces are those of its calculated antiferromagnetic order at 0 K.", "The dispersion's lines are in the reciprocal axes of the conventional cell, and run from Γ up to the wave that doubles the primitive cell. A point with * is interpolated, which is least sure for the lowest branches, and can make a real mode imaginary. At ζ = 0 the longitudinal modes have their shift for that direction. On a superlattice under 10 Å across, a low mode with * can be off by half or more, as one was in our test of HfVGe. The moments make some equivalent directions unlike. Each line is only one of those, and its indices don't say which. Here the interpolation may well make the lowest modes too soft."]}, "run_times": {"this_property": ["r²SCAN+U single point, 272 runs (spin-polarised): from 24 s (18 atoms, 192 k-points) to 6.9 min (144 atoms, 20 k-points) on 16 vCPUs, summing to 5.7 h.", "PBEsol+U single point, 4 runs (18 atoms, spin-polarised): from 11 s (36 k-points, light settings) to 21 s (48 k-points) on 4 vCPUs (AMD EPYC), summing to 65 s.", "PBEsol+U single point (18 atoms, 240 k-points, spin-polarised): 23 s on 16 vCPUs (AMD EPYC).", "PBEsol+U search for the lowest filling of the orbitals, 2 runs (18 atoms, 12 k-points, spin-polarised, light settings): 6 to 22 s each on 4 vCPUs (AMD EPYC).", "PBEsol+U relaxation (18 atoms, 48 k-points, spin-polarised, 7 steps): 17 s on 16 vCPUs (AMD EPYC).", "PBEsol+U single point with band energies, 3 runs (18 atoms, 240 k-points, spin-polarised): from 28 s (bands at 15 k-points) to 78 s (bands at 201 k-points) on 16 vCPUs (AMD EPYC), summing to 2.5 min.", "PBEsol+U DFPT permittivity and Born charges with their ground state (18 atoms, 140 k-points, 192-point k-mesh for the field's response in a reduced basis, spin-polarised): 6.1 min on 16 vCPUs (Intel Xeon).", "phonopy, phonon spectrum and thermal properties from given force constants (9 atoms): 5 s on 4 vCPUs (AMD EPYC).", "phonopy, phonon density of states from given force constants (9 atoms): 3 s on 4 vCPUs (AMD EPYC).", "phonopy, phonon dispersion from given force constants (9 atoms): 2 s on 4 vCPUs (AMD EPYC).", "Together these used 94 vCPU-hours."]}}